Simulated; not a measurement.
{"material": "Co₂Si on Ga₂AsSb(001)", "family": "semiconductors under one contact", "design": {"semiconductor": "Ga2AsSb", "face": "(001)", "contact": "Co2Si"}, "name": "Co₂Si on Ga₂AsSb(001)", "semiconductor": "Ga2AsSb", "semiconductor_face": "(001)", "contact": "Co2Si", "contact_structure": "Co₂Si type", "contact_space_group": "Pnma", "spin": "parallel moments", "terminating_element": null, "segregated_element": null, "method": "Periodic cells of alternating semiconductor and contact, each with two interfaces and its own orientation of the contact, which takes the strain. The learned potential PET-MAD chose each cell's endings and arrangement. Our DFT code then relaxed all but the semiconductor's middle in r²SCAN (PAW, 480 eV). A barrier joins r²SCAN's Fermi level to the bulk's HSE06 band edges through the electrostatic potential in that middle, with spin–orbit coupling in the valence edge. It and the interface energy are means of the cell's two interfaces. The interface energy is against the bulk semiconductor and the strained contact, whose strain energy is the learned potential's, at the chemical potentials given, which are in the middle of any range that is left free, and against the pure element for any added atoms. That with no reservoir has each cell at the potentials that favour it least, of those that the two crystals allow with the difference between the two mixed elements held as given. A relaxation has settled once its forces are under 0.12 eV/Å and the next step promises under 0.03 eV, or once they are under 0.35 eV/Å and two steps have gained under 0.03 eV.", "check_against_measurements": {"summary": "The calculated electron barriers were compared with 84 published values, for cleanly laid metals and a few silicides on 16 semiconductors, and their difference between two semiconductors under one contact was 0.42 eV off (root mean square), or 0.38 eV without two partly finished cases. Diamond, SiC, GaN and ZnO were then set aside, as their barriers had been 0.6 to 1.2 eV off in separate checks of changing the contact, and on the other eleven it was 0.30 eV off, against 0.58 eV for predicting none, with barriers that were 0.16 eV too low on average, and nearly 0.4 eV on ZnS, ZnTe and CdTe. The difference between two contacts on one III–V crystal was worse than predicting none, and so was that between two nitrides or other such compounds on Si or Ge. On Ge, counting a later comparison, six of the seven contacts that were calculated under 0.35 eV measure 0.49 to 0.60. The ordered alloys, InAs, GaSb, AlSb, AlP, BP, BAs, BeTe, CdSe, the polar faces of CdS, compound contacts on any of these but Si and Ge, hole barriers, interface energies and the effect of changing the face are unchecked.", "properties": {"electron barrier": {"bar": "missed, with an error in a change of 0.42 eV, against a bar of 0.40 and 1.50 for predicting no change, once two partly finished cases are counted", "least_change_taken_as_resolved": "0.45 eV"}}, "failed": {"a barrier's change between two contacts on one III–V crystal": "an error in a change of 0.22 eV, against a bar of 0.40 and 0.17 for predicting no change", "a barrier's change between two nitrides or other such compounds on Si or Ge": "an error in a change of 0.36 eV, against a bar of 0.40 and 0.26 for predicting no change"}}, "notes": ["arsenic's chemical potential is against its layers as r²SCAN relaxed them, which lie much further apart than in grey arsenic", "every interface is clean and at 0 K; the search lets the outer 3 to 4 Å of each crystal mix, which for a reactive metal can take up most or all of the contact, as that may be only 11 Å thick", "the search is short and can miss the lowest arrangement, and the barriers have no image lowering or band bending", "the k-mesh is shifted to leave out the zone's centre, so states at a band's very edge aren't sampled; a negative barrier means that the Fermi level lies in the band, and its size is rough", "VASP supplied the band edges' small steps from the k-mesh to the true extrema, and the spin–orbit shift", "the two mixed elements' chemical potentials differ as the energies of formation of GaAs and GaSb do, or as nearly as the contact allows", "the learned potential has no spin; in r²SCAN the moments were set parallel and no other order was tried, though the real crystal may be antiferromagnetic or nonmagnetic", "Ga₂AsSb is an ordered crystal, which stands for the alloy with equal parts", "a parent compound's calculated gap is 0.2 to 0.4 eV too narrow, so this crystal's is probably narrower than the real alloy's"], "caution": "Some of these results are doubtful; see the notes after them.", "electron_barrier_eV": 0.19, "hole_barrier_eV": 0.22, "hse06_band_gap_eV": 0.41, "interface_energy_J_per_m2": 1.49, "interface_energy_with_no_reservoir_J_per_m2": 1.6, "values_are": "means over the cells", "cells_without_a_result": 0, "barrier_standard_error_eV": 0.08, "barrier_standard_error_is": "from the 0.14 eV by which such a contact's cells usually scatter", "chemical_potentials_against_the_elements_eV": {"Ga": -0.2, "As": -0.63, "Sb": -0.2, "Co": -0.25, "Si": -0.5}, "cells": [{"contact_face": "(001)", "contact_strains_percent": [2.5, -5.4], "area_angstrom2": 104.6, "formula": "As24Co120Ga55Sb24Si60", "electron_barrier_eV": 0.23, "hole_barrier_eV": 0.18, "interface_energy_J_per_m2": 1.5, "rough_electron_barriers_at_the_semiconductors_upper_and_lower_faces_from_the_field_in_its_middle_eV": [0.14, 0.32], "k_mesh": [4, 2, 1], "largest_force_eV_per_angstrom": 0.079, "relaxation_settled": true, "thickest_mixed_layer_angstrom": 0.0, "contact_atoms": 180, "contact_atoms_over_3.6_angstrom_from_the_semiconductors": 120, "structure_from_the_learned_potential": {"lattice_angstrom": [[4.176, 4.176, 0.0], [-12.527, 12.527, 0.0], [3.061, -4.253, 42.048]], "species": ["Co", "Co", "Co", "Co", "Co", "Co", "Si", "Si", "Si", "Si", "Si", "Si", "Co", "Co", "Co", "Co", "Co", "Co", "Co", "Co", "Co", "Co", "Co", "Co", "Si", "Si", "Si", "Si", "Si", "Si", "Co", "Co", "Co", "Co", "Co", "Co", "Ga", "Ga", "Ga", "Ga", "Ga", "Sb", "Sb", "Ga", "Sb", "Sb", "Sb", "Sb", "Ga", "Ga", "Ga", "Ga", "Ga", "Ga", "As", "As", "As", "As", "As", "As", "Ga", "Ga", "Ga", "Ga", "Ga", "Ga", "Sb", "Sb", "Sb", "Sb", "Sb", "Sb", "Ga", "Ga", "Ga", "Ga", "Ga", "Ga", "As", "As", "As", "As", "As", "As", "Ga", "Ga", "Ga", "Ga", "Ga", "Ga", "Sb", "Sb", "Sb", "Sb", "Sb", "Sb", "Ga", "Ga", "Ga", "Ga", "Ga", "Ga", "As", "As", "As", "As", "As", "As", "Ga", "Ga", "Ga", "Ga", "Ga", "Ga", "Sb", "Sb", "Sb", "Sb", "Sb", "Sb", "Ga", "Ga", "Ga", "Ga", "Ga", "Ga", "As", "As", "As", "As", "As", "Ga", "As", "Ga", "Ga", "Ga", "Ga", "Ga", "Ga", "Co", "Co", "Co", "Co", "Co", "Co", "Si", "Si", "Si", "Si", "Si", "Co", "Si", "Co", "Co", "Co", "Co", "Co", "Co", "Co", "Co", "Co", "Co", "Co", "Si", "Si", "Si", "Si", "Si", "Si", "Co", "Co", "Co", "Co", "Co", "Co", "Co", "Co", "Co", "Co", "Co", "Co", "Si", "Si", "Si", "Si", "Si", "Si", "Co", "Co", "Co", "Co", "Co", "Co", "Co", "Co", "Co", "Co", "Co", "Co", "Si", "Si", "Si", "Si", "Si", "Si", "Co", "Co", "Co", "Co", "Co", "Co", "Co", "Co", "Co", "Co", "Co", "Co", "Si", "Si", "Si", "Si", "Si", "Si", "Co", "Co", "Co", "Co", "Co", "Co", "Co", "Co", "Co", "Co", "Co", "Co", "Si", "Si", "Si", "Si", "Si", "Si", "Co", "Co", "Co", "Co", "Co", "Co", "Co", "Co", "Co", "Co", "Co", "Co", "Si", "Si", "Si", "Si", "Si", "Si", "Co", "Co", "Co", "Co", "Co", "Co", "Co", "Co", "Co", "Co", "Co", "Co", "Si", "Si", "Si", "Si", "Si", "Si", "Co", "Co", "Co", "Co", "Co", "Co"], "cartesian_positions_angstrom": [[-6.218, 12.131, -15.393], [-9.666, 12.843, -15.371], [-3.412, 6.561, -15.358], [0.098, 5.894, -15.364], [-2.734, 11.418, -15.357], [-0.604, 1.032, -15.374], [-11.581, 12.019, -14.603], [1.67, 4.382, -14.588], [-1.823, 5.079, -14.568], [-8.118, 11.272, -14.553], [-5.347, 5.742, -14.52], [-4.676, 10.586, -14.52], [-8.46, 9.011, -14.227], [1.328, 2.144, -14.218], [-2.142, 2.816, -14.208], [-1.453, 7.625, -14.195], [-4.963, 8.299, -14.191], [-7.752, 13.94, -14.214], [-3.652, 4.789, -13.313], [-0.144, 4.173, -13.31], [-9.999, 11.039, -13.286], [3.332, 3.46, -13.284], [-3.022, 9.603, -13.235], [-6.532, 10.233, -13.218], [-6.176, 12.742, -13.229], [-9.627, 13.501, -13.197], [-0.548, 1.663, -13.192], [-3.347, 7.146, -13.155], [-6.858, 7.861, -13.166], [0.171, 6.468, -13.14], [-4.591, 11.455, -12.264], [-8.038, 12.128, -12.277], [-5.246, 6.568, -12.106], [-11.452, 13.066, -12.068], [-1.73, 5.988, -11.971], [1.845, 5.38, -11.903], [-1.326, 8.363, -11.857], [-2.013, 3.623, -11.864], [1.438, 3.001, -11.827], [-4.931, 8.94, -11.78], [-8.56, 9.669, -11.702], [-7.611, 14.759, -11.538], [-6.491, 11.071, -10.577], [-9.622, 12.718, -10.567], [-3.027, 10.555, -10.467], [-3.601, 6.2, -10.246], [0.06, 5.951, -10.176], [-0.393, 1.369, -10.137], [-8.276, 8.801, -9.072], [-3.925, 8.433, -8.75], [-0.063, 3.767, -8.65], [0.114, 8.215, -8.677], [-8.458, 15.992, -8.377], [-8.52, 13.406, -8.434], [-6.252, 12.659, -7.475], [-10.522, 12.5, -7.168], [-1.953, 8.383, -7.274], [-6.173, 8.47, -7.491], [1.961, 4.043, -7.212], [-2.072, 4.075, -7.24], [-6.257, 10.528, -6.017], [-10.411, 10.4, -5.895], [-2.073, 6.251, -5.915], [-6.239, 6.376, -5.969], [-10.479, 14.557, -5.832], [2.072, 6.177, -5.887], [-4.176, 10.439, -4.326], [-8.351, 10.439, -4.326], [0.0, 6.264, -4.326], [-4.176, 6.264, -4.326], [-8.351, 14.615, -4.326], [0.0, 2.088, -4.326], [-8.351, 8.351, -2.748], [-8.351, 12.527, -2.748], [-4.176, 4.176, -2.748], [-4.176, 8.351, -2.748], [0.0, 0.0, -2.748], [0.0, 4.176, -2.748], [-6.264, 12.527, -1.374], [-10.439, 12.527, -1.374], [-2.088, 8.351, -1.374], [-6.264, 8.351, -1.374], [2.088, 4.176, -1.374], [-2.088, 4.176, -1.374], [-6.264, 10.439, 0.0], [-10.439, 10.439, 0.0], [-2.088, 6.264, 0.0], [-6.264, 6.264, 0.0], [-10.439, 14.615, 0.0], [2.088, 6.264, 0.0], [-4.176, 10.439, 1.579], [-8.351, 10.439, 1.579], [0.0, 6.264, 1.579], [-4.176, 6.264, 1.579], [-8.351, 14.615, 1.579], [0.0, 2.088, 1.579], [-8.351, 8.351, 3.158], [-8.351, 12.527, 3.158], [-4.176, 4.176, 3.158], [-4.176, 8.351, 3.158], [0.0, 0.0, 3.158], [0.0, 4.176, 3.158], [-6.264, 12.527, 4.531], [-10.439, 12.527, 4.531], [-2.088, 8.351, 4.531], [-6.264, 8.351, 4.531], [2.088, 4.176, 4.531], [-2.088, 4.176, 4.531], [-6.264, 10.417, 5.877], [-10.425, 10.461, 5.903], [-2.045, 6.288, 5.925], [-6.298, 6.234, 5.836], [-10.427, 14.632, 5.992], [2.099, 6.295, 5.984], [-4.207, 5.8, 7.303], [-4.197, 10.161, 7.454], [-8.317, 10.373, 7.48], [0.001, 6.98, 7.587], [-8.272, 14.787, 7.552], [-0.017, 2.05, 7.667], [-8.071, 12.571, 8.921], [-4.451, 7.868, 8.932], [-4.288, 12.339, 8.948], [-0.111, 4.098, 9.402], [-12.306, 12.557, 9.515], [-0.382, 6.559, 10.244], [-6.547, 7.676, 10.338], [-9.95, 12.902, 10.365], [-6.172, 12.604, 10.418], [-2.812, 6.987, 10.518], [1.444, 2.838, 11.257], [-4.695, 9.139, 11.315], [-1.859, 3.195, 11.286], [3.688, 4.006, 11.998], [-3.663, 5.384, 12.154], [-6.496, 10.909, 12.17], [-2.584, 10.236, 12.192], [-9.786, 11.434, 12.217], [-0.028, 4.822, 12.273], [-9.484, 14.115, 12.456], [0.351, 7.155, 12.473], [-5.954, 13.35, 12.595], [-6.629, 8.544, 12.606], [-3.095, 7.929, 12.642], [-0.3, 2.236, 12.686], [-7.846, 12.852, 13.533], [-4.352, 12.126, 13.547], [1.944, 5.879, 13.583], [-1.535, 6.631, 13.58], [-4.99, 7.348, 13.604], [1.618, 3.513, 13.597], [-11.249, 13.43, 13.605], [-1.901, 4.163, 13.622], [-4.672, 9.778, 13.713], [-7.529, 15.244, 13.717], [-1.172, 9.029, 13.743], [-8.187, 10.373, 13.752], [-3.402, 6.143, 14.628], [-2.713, 11.033, 14.641], [0.058, 5.462, 14.628], [-9.675, 12.327, 14.633], [3.541, 4.736, 14.633], [-6.23, 11.686, 14.641], [-0.233, 3.179, 14.932], [-6.51, 9.408, 14.966], [-3.708, 3.868, 14.966], [-9.34, 15.006, 14.963], [-10.039, 10.076, 14.967], [-3.036, 8.778, 14.998], [-2.164, 2.347, 15.768], [-7.781, 13.458, 15.772], [-8.447, 8.597, 15.779], [1.306, 1.626, 15.772], [-1.464, 7.23, 15.783], [-4.942, 7.912, 15.802], [-11.586, 11.712, 16.15], [-8.101, 11.01, 16.168], [1.647, 4.062, 16.131], [-5.297, 5.473, 16.169], [-1.818, 4.768, 16.134], [-4.61, 10.339, 16.173], [-9.662, 12.525, 16.963], [-6.18, 11.845, 16.958], [-0.609, 0.701, 16.953], [-3.369, 6.278, 16.958], [0.1, 5.58, 16.958], [-6.859, 6.974, 16.969], [-5.872, 14.132, 17.276], [-6.554, 9.262, 17.279], [-9.351, 14.829, 17.276], [0.417, 7.88, 17.279], [-0.289, 3.001, 17.259], [-3.065, 8.573, 17.29], [-11.29, 13.498, 18.167], [-7.812, 12.804, 18.169], [1.944, 5.847, 18.162], [-5.008, 7.234, 18.179], [-1.528, 6.543, 18.168], [-4.326, 12.108, 18.167], [-7.501, 15.1, 18.464], [-8.194, 10.223, 18.465], [1.55, 3.269, 18.463], [-1.216, 8.836, 18.474], [-1.913, 3.964, 18.465], [-4.706, 9.532, 18.469], [-9.751, 11.742, 19.257], [-6.268, 11.046, 19.255], [3.472, 4.089, 19.257], [-3.468, 5.479, 19.262], [0.002, 4.786, 19.259], [-2.78, 10.35, 19.261], [-5.919, 13.482, 19.688], [-6.61, 8.609, 19.689], [-9.401, 14.18, 19.689], [0.352, 7.221, 19.693], [-0.35, 2.35, 19.686], [-3.125, 7.913, 19.697], [-11.325, 13.355, 20.478], [-7.842, 12.657, 20.476], [1.903, 5.7, 20.48], [-5.05, 7.088, 20.485], [-1.571, 6.394, 20.485], [-4.358, 11.959, 20.475], [-7.458, 15.245, 20.778], [-8.15, 10.371, 20.776], [1.588, 3.413, 20.783], [-1.184, 8.976, 20.786], [-1.886, 4.105, 20.787], [-4.667, 9.673, 20.78], [-9.689, 12.394, 21.673], [-6.206, 11.696, 21.669], [3.533, 4.737, 21.678], [-3.42, 6.122, 21.682], [0.057, 5.428, 21.684], [-2.726, 10.995, 21.673], [-9.995, 10.106, 21.971], [-6.514, 9.407, 21.974], [-9.303, 14.977, 21.978], [-3.732, 3.831, 21.99], [-0.256, 3.139, 21.986], [-3.034, 8.705, 21.979], [1.303, 1.622, 22.769], [-7.742, 13.458, 22.759], [-2.176, 2.31, 22.78], [-4.959, 7.882, 22.768], [-1.48, 7.18, 22.781], [-8.438, 8.584, 22.757], [-11.571, 11.718, 23.195], [-8.087, 11.022, 23.191], [1.647, 4.055, 23.205], [-5.307, 5.441, 23.204], [-1.833, 4.745, 23.211], [-4.61, 10.32, 23.194], [-9.644, 12.538, 23.988], [-6.163, 11.843, 23.983], [-0.603, 0.702, 23.997], [-3.386, 6.261, 24.0], [0.09, 5.562, 24.006], [-6.862, 6.965, 23.984], [-5.851, 14.142, 24.281], [-6.551, 9.262, 24.284], [-9.336, 14.833, 24.29], [0.401, 7.852, 24.305], [-0.296, 2.993, 24.304], [-3.08, 8.559, 24.286], [-11.277, 13.498, 25.181], [-7.791, 12.816, 25.167], [1.934, 5.824, 25.203], [-5.022, 7.222, 25.183], [-1.547, 6.512, 25.205], [-4.314, 12.112, 25.163], [-7.478, 15.112, 25.492], [-8.176, 10.234, 25.491], [1.557, 3.265, 25.507], [-1.234, 8.815, 25.497], [-1.931, 3.948, 25.517], [-4.708, 9.528, 25.496], [-9.729, 11.75, 26.296], [-6.257, 11.053, 26.292], [3.482, 4.074, 26.307], [-3.494, 5.448, 26.33], [-0.009, 4.752, 26.34], [-2.784, 10.335, 26.3]]}, "structure_relaxed_in_r2scan": {"lattice_angstrom": [[4.176, 4.176, 0.0], [-12.527, 12.527, 0.0], [3.062, -4.246, 42.135]], "species": ["Co", "Co", "Co", "Co", "Co", "Co", "Si", "Si", "Si", "Si", "Si", "Si", "Co", "Co", "Co", "Co", "Co", "Co", "Co", "Co", "Co", "Co", "Co", "Co", "Si", "Si", "Si", "Si", "Si", "Si", "Co", "Co", "Co", "Co", "Co", "Co", "Ga", "Ga", "Ga", "Ga", "Ga", "Sb", "Sb", "Ga", "Sb", "Sb", "Sb", "Sb", "Ga", "Ga", "Ga", "Ga", "Ga", "Ga", "As", "As", "As", "As", "As", "As", "Ga", "Ga", "Ga", "Ga", "Ga", "Ga", "Sb", "Sb", "Sb", "Sb", "Sb", "Sb", "Ga", "Ga", "Ga", "Ga", "Ga", "Ga", "As", "As", "As", "As", "As", "As", "Ga", "Ga", "Ga", "Ga", "Ga", "Ga", "Sb", "Sb", "Sb", "Sb", "Sb", "Sb", "Ga", "Ga", "Ga", "Ga", "Ga", "Ga", "As", "As", "As", "As", "As", "As", "Ga", "Ga", "Ga", "Ga", "Ga", "Ga", "Sb", "Sb", "Sb", "Sb", "Sb", "Sb", "Ga", "Ga", "Ga", "Ga", "Ga", "Ga", "As", "As", "As", "As", "As", "Ga", "As", "Ga", "Ga", "Ga", "Ga", "Ga", "Ga", "Co", "Co", "Co", "Co", "Co", "Co", "Si", "Si", "Si", "Si", "Si", "Co", "Si", "Co", "Co", "Co", "Co", "Co", "Co", "Co", "Co", "Co", "Co", "Co", "Si", "Si", "Si", "Si", "Si", "Si", "Co", "Co", "Co", "Co", "Co", "Co", "Co", "Co", "Co", "Co", "Co", "Co", "Si", "Si", "Si", "Si", "Si", "Si", "Co", "Co", "Co", "Co", "Co", "Co", "Co", "Co", "Co", "Co", "Co", "Co", "Si", "Si", "Si", "Si", "Si", "Si", "Co", "Co", "Co", "Co", "Co", "Co", "Co", "Co", "Co", "Co", "Co", "Co", "Si", "Si", "Si", "Si", "Si", "Si", "Co", "Co", "Co", "Co", "Co", "Co", "Co", "Co", "Co", "Co", "Co", "Co", "Si", "Si", "Si", "Si", "Si", "Si", "Co", "Co", "Co", "Co", "Co", "Co", "Co", "Co", "Co", "Co", "Co", "Co", "Si", "Si", "Si", "Si", "Si", "Si", "Co", "Co", "Co", "Co", "Co", "Co", "Co", "Co", "Co", "Co", "Co", "Co", "Si", "Si", "Si", "Si", "Si", "Si", "Co", "Co", "Co", "Co", "Co", "Co"], "cartesian_positions_angstrom": [[-6.215, 12.128, -15.43], [-9.664, 12.846, -15.403], [-3.411, 6.572, -15.388], [0.096, 5.904, -15.392], [-2.732, 11.42, -15.386], [-0.608, 1.041, -15.412], [-11.584, 12.029, -14.608], [1.668, 4.395, -14.597], [-1.824, 5.082, -14.581], [-8.118, 11.264, -14.593], [-5.335, 5.737, -14.543], [-4.679, 10.584, -14.54], [-8.46, 9.008, -14.243], [1.322, 2.158, -14.25], [-2.147, 2.817, -14.217], [-1.457, 7.624, -14.202], [-4.968, 8.3, -14.201], [-7.742, 13.941, -14.223], [-3.651, 4.796, -13.329], [-0.146, 4.19, -13.318], [-9.984, 11.084, -13.304], [3.323, 3.485, -13.299], [-3.014, 9.628, -13.282], [-6.555, 10.258, -13.235], [-6.161, 12.744, -13.225], [-9.629, 13.556, -13.198], [-0.548, 1.675, -13.197], [-3.354, 7.146, -13.15], [-6.856, 7.867, -13.155], [0.167, 6.484, -13.136], [-4.579, 11.439, -12.267], [-8.046, 12.163, -12.303], [-5.25, 6.558, -12.088], [-11.448, 13.077, -12.083], [-1.738, 5.985, -11.961], [1.834, 5.382, -11.913], [-1.344, 8.369, -11.859], [-2.011, 3.619, -11.854], [1.442, 2.996, -11.824], [-4.926, 8.965, -11.793], [-8.562, 9.668, -11.7], [-7.608, 14.776, -11.542], [-6.514, 11.09, -10.579], [-9.622, 12.724, -10.566], [-3.048, 10.551, -10.416], [-3.607, 6.159, -10.222], [0.064, 5.927, -10.164], [-0.389, 1.359, -10.129], [-8.238, 8.852, -9.074], [-3.934, 8.4, -8.766], [-0.056, 3.742, -8.632], [0.111, 8.18, -8.661], [-8.448, 15.981, -8.344], [-8.537, 13.367, -8.426], [-6.256, 12.649, -7.472], [-10.513, 12.497, -7.143], [-1.959, 8.375, -7.262], [-6.158, 8.461, -7.474], [1.962, 4.039, -7.188], [-2.07, 4.069, -7.222], [-6.25, 10.533, -6.007], [-10.411, 10.388, -5.884], [-2.074, 6.248, -5.911], [-6.241, 6.371, -5.963], [-10.48, 14.545, -5.815], [2.073, 6.17, -5.877], [-4.176, 10.439, -4.326], [-8.351, 10.439, -4.326], [0.0, 6.264, -4.326], [-4.176, 6.264, -4.326], [-8.351, 14.615, -4.326], [0.0, 2.088, -4.326], [-8.351, 8.351, -2.748], [-8.351, 12.527, -2.748], [-4.176, 4.176, -2.748], [-4.176, 8.351, -2.748], [0.0, 0.0, -2.748], [0.0, 4.176, -2.748], [-6.264, 12.527, -1.374], [-10.439, 12.527, -1.374], [-2.088, 8.351, -1.374], [-6.264, 8.351, -1.374], [2.088, 4.176, -1.374], [-2.088, 4.176, -1.374], [-6.264, 10.439, 0.0], [-10.439, 10.439, 0.0], [-2.088, 6.264, 0.0], [-6.264, 6.264, 0.0], [-10.439, 14.615, 0.0], [2.088, 6.264, 0.0], [-4.176, 10.439, 1.579], [-8.351, 10.439, 1.579], [0.0, 6.264, 1.579], [-4.176, 6.264, 1.579], [-8.351, 14.615, 1.579], [0.0, 2.088, 1.579], [-8.351, 8.351, 3.158], [-8.351, 12.527, 3.158], [-4.176, 4.176, 3.158], [-4.176, 8.351, 3.158], [0.0, 0.0, 3.158], [0.0, 4.176, 3.158], [-6.264, 12.527, 4.531], [-10.439, 12.527, 4.531], [-2.088, 8.351, 4.531], [-6.264, 8.351, 4.531], [2.088, 4.176, 4.531], [-2.088, 4.176, 4.531], [-6.256, 10.413, 5.88], [-10.42, 10.461, 5.891], [-2.05, 6.288, 5.912], [-6.316, 6.232, 5.83], [-10.429, 14.634, 5.993], [2.088, 6.292, 5.977], [-4.217, 5.758, 7.256], [-4.2, 10.13, 7.471], [-8.319, 10.363, 7.464], [-0.018, 6.963, 7.577], [-8.262, 14.782, 7.533], [-0.025, 2.048, 7.648], [-8.071, 12.565, 8.886], [-4.456, 7.79, 8.898], [-4.28, 12.34, 8.932], [-0.138, 4.083, 9.396], [-12.332, 12.537, 9.485], [-0.412, 6.581, 10.247], [-6.527, 7.646, 10.296], [-9.962, 12.886, 10.324], [-6.171, 12.616, 10.384], [-2.827, 6.988, 10.502], [1.461, 2.799, 11.193], [-4.708, 9.165, 11.313], [-1.872, 3.156, 11.237], [3.68, 4.031, 11.953], [-3.669, 5.369, 12.096], [-6.502, 10.912, 12.118], [-2.565, 10.229, 12.138], [-9.78, 11.42, 12.166], [-0.005, 4.802, 12.247], [-9.476, 14.113, 12.423], [0.373, 7.14, 12.464], [-5.927, 13.345, 12.564], [-6.634, 8.551, 12.57], [-3.121, 7.948, 12.626], [-0.289, 2.283, 12.66], [-7.836, 12.87, 13.498], [-4.339, 12.112, 13.521], [1.963, 5.859, 13.544], [-1.535, 6.639, 13.516], [-4.995, 7.339, 13.58], [1.652, 3.484, 13.601], [-11.254, 13.444, 13.555], [-1.904, 4.162, 13.574], [-4.684, 9.767, 13.726], [-7.531, 15.255, 13.678], [-1.163, 9.036, 13.706], [-8.182, 10.372, 13.715], [-3.39, 6.142, 14.597], [-2.707, 11.031, 14.618], [0.065, 5.473, 14.602], [-9.67, 12.354, 14.589], [3.554, 4.746, 14.627], [-6.228, 11.699, 14.605], [-0.243, 3.202, 14.896], [-6.52, 9.418, 14.941], [-3.71, 3.872, 14.922], [-9.322, 15.009, 14.947], [-10.035, 10.113, 14.943], [-3.031, 8.778, 14.956], [-2.165, 2.347, 15.76], [-7.769, 13.467, 15.753], [-8.451, 8.6, 15.764], [1.306, 1.644, 15.756], [-1.462, 7.23, 15.764], [-4.94, 7.92, 15.789], [-11.574, 11.714, 16.127], [-8.105, 11.012, 16.136], [1.64, 4.069, 16.105], [-5.3, 5.469, 16.142], [-1.809, 4.763, 16.102], [-4.615, 10.341, 16.165], [-9.654, 12.54, 16.939], [-6.185, 11.856, 16.938], [-0.61, 0.704, 16.944], [-3.373, 6.283, 16.934], [0.095, 5.593, 16.946], [-6.864, 6.983, 16.949], [-5.862, 14.139, 17.27], [-6.551, 9.266, 17.268], [-9.334, 14.84, 17.27], [0.425, 7.885, 17.261], [-0.278, 3.0, 17.253], [-3.056, 8.574, 17.278], [-11.288, 13.505, 18.137], [-7.813, 12.809, 18.154], [1.941, 5.85, 18.142], [-5.011, 7.238, 18.154], [-1.535, 6.547, 18.147], [-4.331, 12.112, 18.154], [-7.49, 15.087, 18.473], [-8.188, 10.217, 18.468], [1.559, 3.265, 18.465], [-1.21, 8.829, 18.472], [-1.908, 3.961, 18.46], [-4.701, 9.522, 18.468], [-9.746, 11.746, 19.275], [-6.265, 11.048, 19.273], [3.481, 4.093, 19.276], [-3.465, 5.484, 19.276], [0.005, 4.789, 19.278], [-2.776, 10.353, 19.275], [-5.916, 13.486, 19.682], [-6.606, 8.61, 19.68], [-9.399, 14.184, 19.682], [0.357, 7.223, 19.677], [-0.345, 2.354, 19.676], [-3.123, 7.916, 19.684], [-11.317, 13.349, 20.483], [-7.837, 12.65, 20.482], [1.911, 5.695, 20.486], [-5.045, 7.079, 20.486], [-1.565, 6.389, 20.487], [-4.353, 11.952, 20.48], [-7.463, 15.249, 20.806], [-8.154, 10.373, 20.803], [1.586, 3.417, 20.807], [-1.187, 8.976, 20.808], [-1.89, 4.107, 20.809], [-4.672, 9.675, 20.803], [-9.681, 12.392, 21.683], [-6.198, 11.694, 21.68], [3.543, 4.738, 21.689], [-3.412, 6.119, 21.69], [0.065, 5.428, 21.69], [-2.718, 10.991, 21.68], [-9.999, 10.115, 22.001], [-6.516, 9.416, 22.002], [-9.307, 14.987, 22.008], [-3.735, 3.84, 22.013], [-0.259, 3.149, 22.01], [-3.037, 8.713, 22.0], [1.302, 1.624, 22.813], [-7.744, 13.459, 22.803], [-2.18, 2.312, 22.822], [-4.96, 7.881, 22.804], [-1.482, 7.181, 22.82], [-8.438, 8.584, 22.8], [-11.573, 11.719, 23.214], [-8.088, 11.023, 23.21], [1.646, 4.054, 23.22], [-5.309, 5.44, 23.218], [-1.831, 4.742, 23.223], [-4.612, 10.32, 23.214], [-9.649, 12.554, 24.018], [-6.167, 11.861, 24.014], [-0.607, 0.71, 24.031], [-3.39, 6.263, 24.035], [0.088, 5.569, 24.036], [-6.87, 6.981, 24.009], [-5.848, 14.148, 24.338], [-6.543, 9.265, 24.341], [-9.33, 14.839, 24.35], [0.411, 7.849, 24.357], [-0.287, 2.989, 24.353], [-3.071, 8.551, 24.337], [-11.284, 13.501, 25.23], [-7.8, 12.818, 25.215], [1.93, 5.824, 25.246], [-5.032, 7.222, 25.217], [-1.549, 6.515, 25.241], [-4.319, 12.116, 25.214], [-7.474, 15.113, 25.551], [-8.17, 10.235, 25.54], [1.56, 3.263, 25.565], [-1.229, 8.811, 25.551], [-1.924, 3.941, 25.57], [-4.701, 9.512, 25.553], [-9.728, 11.764, 26.365], [-6.247, 11.058, 26.356], [3.481, 4.086, 26.375], [-3.488, 5.456, 26.392], [-0.008, 4.763, 26.403], [-2.786, 10.349, 26.363]]}}, {"contact_face": "(001)", "contact_strains_percent": [3.4, -6.2], "area_angstrom2": 104.6, "formula": "As23Co117Ga54Sb24Si60", "electron_barrier_eV": 0.17, "hole_barrier_eV": 0.24, "interface_energy_J_per_m2": 1.45, "rough_electron_barriers_at_the_semiconductors_upper_and_lower_faces_from_the_field_in_its_middle_eV": [0.25, 0.09], "k_mesh": [4, 2, 1], "largest_force_eV_per_angstrom": 0.171, "relaxation_settled": false, "thickest_mixed_layer_angstrom": 0.0, "contact_atoms": 177, "contact_atoms_over_3.6_angstrom_from_the_semiconductors": 122, "structure_from_the_learned_potential": {"lattice_angstrom": [[8.351, 4.176, 0.0], [-8.351, 8.351, 0.0], [-4.503, 3.418, 41.607]], "species": ["Co", "Co", "Co", "Co", "Co", "Co", "Si", "Si", "Si", "Si", "Si", "Si", "Co", "Co", "Co", "Co", "Co", "Co", "Co", "Co", "Co", "Co", "Co", "Co", "Si", "Si", "Si", "Si", "Si", "Si", "Co", "Co", "Co", "Co", "Co", "Ga", "Ga", "Ga", "Ga", "Ga", "Sb", "Ga", "Sb", "Sb", "Sb", "Sb", "Sb", "Ga", "Ga", "Ga", "Ga", "Ga", "Ga", "As", "As", "As", "As", "As", "As", "Ga", "Ga", "Ga", "Ga", "Ga", "Ga", "Sb", "Sb", "Sb", "Sb", "Sb", "Sb", "Ga", "Ga", "Ga", "Ga", "Ga", "Ga", "As", "As", "As", "As", "As", "As", "Ga", "Ga", "Ga", "Ga", "Ga", "Ga", "Sb", "Sb", "Sb", "Sb", "Sb", "Sb", "Ga", "Ga", "Ga", "Ga", "Ga", "Ga", "As", "As", "As", "As", "As", "As", "Ga", "Ga", "Ga", "Ga", "Ga", "Ga", "Sb", "Sb", "Sb", "Sb", "Sb", "Sb", "Ga", "Ga", "Ga", "Ga", "Ga", "Ga", "As", "As", "As", "Ga", "As", "As", "Ga", "Ga", "Ga", "Ga", "Ga", "Co", "Co", "Co", "Co", "Si", "Si", "Si", "Si", "Si", "Si", "Co", "Co", "Co", "Co", "Co", "Co", "Co", "Co", "Co", "Co", "Co", "Co", "Si", "Si", "Si", "Si", "Si", "Si", "Co", "Co", "Co", "Co", "Co", "Co", "Co", "Co", "Co", "Co", "Co", "Co", "Si", "Si", "Si", "Si", "Si", "Si", "Co", "Co", "Co", "Co", "Co", "Co", "Co", "Co", "Co", "Co", "Co", "Co", "Si", "Si", "Si", "Si", "Si", "Si", "Co", "Co", "Co", "Co", "Co", "Co", "Co", "Co", "Co", "Co", "Co", "Co", "Si", "Si", "Si", "Si", "Si", "Si", "Co", "Co", "Co", "Co", "Co", "Co", "Co", "Co", "Co", "Co", "Co", "Co", "Si", "Si", "Si", "Si", "Si", "Si", "Co", "Co", "Co", "Co", "Co", "Co", "Co", "Co", "Co", "Co", "Co", "Co", "Si", "Si", "Si", "Si", "Si", "Si", "Co", "Co", "Co", "Co", "Co", "Co", "Co", "Co", "Co", "Co", "Co", "Co", "Si", "Si", "Si", "Si", "Si", "Si", "Co", "Co", "Co", "Co", "Co", "Co"], "cartesian_positions_angstrom": [[1.032, 2.081, -15.695], [-5.939, 6.948, -15.674], [3.817, 7.634, -15.653], [5.216, 4.15, -15.64], [-0.378, 5.564, -15.642], [-1.765, 9.025, -15.61], [-5.695, 9.132, -14.9], [1.271, 4.289, -14.868], [-4.289, 5.635, -14.838], [5.473, 6.332, -14.813], [-1.526, 11.182, -14.784], [-0.118, 7.74, -14.793], [3.296, 5.292, -14.577], [1.889, 8.736, -14.561], [-2.297, 6.664, -14.535], [-0.881, 3.186, -14.524], [-3.709, 10.141, -14.515], [-7.857, 8.047, -14.515], [2.527, 2.846, -13.726], [-4.455, 7.686, -13.682], [-2.99, 4.198, -13.629], [1.174, 6.25, -13.614], [6.785, 4.857, -13.586], [-0.225, 9.776, -13.526], [0.529, 1.762, -13.514], [-6.484, 6.614, -13.499], [4.658, 3.812, -13.436], [3.279, 7.33, -13.429], [-0.934, 5.19, -13.419], [-2.398, 8.695, -13.393], [4.722, 5.931, -12.536], [-5.02, 5.318, -12.539], [-0.809, 7.35, -12.516], [0.584, 3.843, -12.415], [-2.281, 10.769, -12.399], [-4.891, 9.561, -12.316], [2.668, 4.798, -12.183], [1.318, 8.413, -12.139], [-2.899, 6.338, -12.1], [-1.63, 2.791, -12.073], [-0.173, 11.916, -11.806], [-1.106, 9.152, -10.999], [0.456, 5.974, -10.79], [0.354, 2.507, -10.261], [4.131, 6.188, -10.197], [-4.75, 6.161, -10.198], [-3.653, 10.414, -10.193], [0.056, 0.114, -8.956], [-0.04, 8.536, -8.779], [-4.122, 8.288, -8.7], [4.131, 8.335, -8.648], [4.23, 4.152, -8.594], [-0.01, 4.325, -8.492], [2.019, 8.354, -7.314], [-6.263, 8.384, -7.393], [6.369, 4.157, -7.351], [-2.137, 4.195, -7.244], [-2.063, 8.257, -7.29], [2.125, 4.209, -7.226], [2.083, 6.294, -5.886], [2.076, 10.477, -5.944], [-2.074, 10.408, -5.935], [6.278, 6.229, -5.915], [-2.093, 6.252, -5.862], [2.08, 2.075, -5.914], [4.176, 6.264, -4.326], [-4.176, 6.264, -4.326], [0.0, 10.439, -4.326], [0.0, 2.088, -4.326], [0.0, 6.264, -4.326], [4.176, 2.088, -4.326], [4.176, 8.351, -2.748], [-4.176, 8.351, -2.748], [0.0, 0.0, -2.748], [0.0, 4.176, -2.748], [0.0, 8.351, -2.748], [4.176, 4.176, -2.748], [2.088, 8.351, -1.374], [-6.264, 8.351, -1.374], [6.264, 4.176, -1.374], [-2.088, 4.176, -1.374], [-2.088, 8.351, -1.374], [2.088, 4.176, -1.374], [2.088, 6.264, 0.0], [2.088, 10.439, 0.0], [-2.088, 10.439, 0.0], [6.264, 6.264, 0.0], [-2.088, 6.264, 0.0], [2.088, 2.088, 0.0], [4.176, 6.264, 1.579], [-4.176, 6.264, 1.579], [0.0, 10.439, 1.579], [0.0, 2.088, 1.579], [0.0, 6.264, 1.579], [4.176, 2.088, 1.579], [4.176, 8.351, 3.158], [-4.176, 8.351, 3.158], [0.0, 0.0, 3.158], [0.0, 4.176, 3.158], [0.0, 8.351, 3.158], [4.176, 4.176, 3.158], [2.088, 8.351, 4.531], [-6.264, 8.351, 4.531], [6.264, 4.176, 4.531], [-2.088, 4.176, 4.531], [-2.088, 8.351, 4.531], [2.088, 4.176, 4.531], [2.066, 6.248, 5.858], [2.143, 10.467, 5.932], [-2.167, 10.456, 5.932], [6.348, 6.232, 5.918], [-2.254, 6.282, 5.865], [2.133, 2.072, 5.968], [-0.118, 6.233, 7.285], [-0.007, 10.652, 7.408], [4.19, 6.128, 7.39], [0.067, 1.99, 7.613], [-4.172, 10.324, 7.679], [-4.192, 6.414, 7.691], [0.193, 8.438, 8.616], [-4.029, 4.082, 8.852], [-0.076, 4.216, 8.95], [4.195, 4.162, 9.178], [-8.157, 8.258, 9.379], [-4.056, 8.438, 9.716], [2.1, 7.748, 9.898], [-2.097, 3.809, 10.324], [6.318, 4.171, 10.587], [1.133, 5.521, 10.648], [-1.267, 8.28, 10.588], [2.085, 2.13, 10.816], [-6.772, 7.806, 11.434], [-1.479, 6.04, 11.493], [4.099, 5.351, 11.592], [-2.651, 10.146, 11.608], [3.176, 8.845, 11.798], [-4.764, 9.009, 11.89], [6.242, 6.179, 11.917], [0.721, 7.656, 11.936], [2.185, 4.052, 12.06], [0.853, 9.751, 12.912], [-3.329, 7.628, 12.935], [-0.491, 0.812, 12.923], [3.715, 2.778, 12.964], [-1.963, 4.076, 12.977], [2.212, 6.293, 13.006], [5.802, 3.848, 13.016], [1.558, 1.706, 13.049], [-1.2, 8.699, 13.037], [-5.409, 6.613, 13.081], [0.159, 5.235, 13.101], [4.309, 7.259, 13.195], [-7.552, 7.615, 13.902], [-1.994, 6.156, 13.918], [-3.317, 9.679, 13.975], [-0.559, 2.747, 14.009], [2.201, 8.311, 14.027], [3.616, 4.808, 14.051], [1.428, 3.732, 14.257], [-5.524, 8.634, 14.266], [-1.331, 10.706, 14.267], [0.022, 7.212, 14.28], [5.626, 5.82, 14.308], [-4.138, 5.133, 14.323], [-3.894, 7.303, 15.1], [7.259, 4.519, 15.098], [3.08, 2.435, 15.112], [0.279, 9.416, 15.102], [-2.51, 3.826, 15.153], [1.676, 5.911, 15.153], [3.758, 6.966, 15.552], [-0.412, 4.886, 15.507], [-5.982, 6.279, 15.496], [-1.791, 8.345, 15.466], [0.995, 1.396, 15.498], [5.174, 3.487, 15.483], [-2.062, 6.181, 16.305], [2.114, 8.278, 16.354], [-3.442, 9.654, 16.312], [0.722, 11.751, 16.297], [3.516, 4.779, 16.356], [-0.667, 2.694, 16.323], [-4.063, 5.134, 16.619], [0.116, 7.219, 16.592], [-5.45, 8.604, 16.584], [-1.278, 10.694, 16.592], [1.51, 3.73, 16.586], [5.684, 5.819, 16.608], [-1.91, 4.204, 17.508], [2.26, 6.286, 17.525], [-3.304, 7.675, 17.486], [0.862, 9.774, 17.497], [3.656, 2.794, 17.496], [-0.526, 0.71, 17.494], [4.444, 7.325, 17.775], [0.263, 5.231, 17.752], [-5.31, 6.633, 17.76], [-1.134, 8.71, 17.746], [1.653, 1.747, 17.753], [5.826, 3.833, 17.756], [-1.395, 6.533, 18.571], [2.777, 8.627, 18.589], [-2.788, 10.004, 18.572], [-6.969, 7.924, 18.572], [4.175, 5.134, 18.587], [-0.001, 3.047, 18.57], [-3.482, 5.491, 19.008], [0.691, 7.579, 19.003], [-4.878, 8.965, 18.995], [-0.703, 11.055, 19.0], [2.083, 4.095, 19.001], [6.261, 6.186, 19.005], [-1.825, 4.189, 19.819], [2.345, 6.274, 19.834], [-3.217, 7.672, 19.809], [0.956, 9.757, 19.818], [3.74, 2.796, 19.816], [-0.433, 0.708, 19.813], [4.341, 7.32, 20.085], [0.172, 5.236, 20.078], [-5.4, 6.63, 20.079], [-1.22, 8.715, 20.077], [1.564, 1.757, 20.078], [5.737, 3.84, 20.081], [-1.966, 6.179, 20.977], [2.205, 8.262, 20.993], [-3.361, 9.654, 20.98], [-7.537, 7.567, 20.982], [3.598, 4.777, 20.992], [-0.574, 2.694, 20.979], [-4.146, 5.138, 21.237], [0.033, 7.222, 21.246], [-5.538, 8.618, 21.243], [-1.361, 10.701, 21.245], [1.423, 3.743, 21.25], [5.598, 5.83, 21.241], [-2.489, 3.837, 22.049], [1.691, 5.923, 22.071], [-3.881, 7.318, 22.051], [0.298, 9.406, 22.062], [3.081, 2.445, 22.065], [7.255, 4.534, 22.056], [3.777, 6.964, 22.492], [-0.396, 4.88, 22.482], [-5.967, 6.272, 22.487], [-1.792, 8.364, 22.481], [0.994, 1.399, 22.485], [5.166, 3.489, 22.49], [-2.062, 6.18, 23.29], [2.123, 8.263, 23.318], [-3.452, 9.664, 23.305], [0.728, 11.744, 23.306], [3.512, 4.785, 23.322], [-0.667, 2.691, 23.295], [-4.065, 5.118, 23.552], [0.124, 7.215, 23.561], [-5.451, 8.605, 23.562], [-1.274, 10.698, 23.563], [1.512, 3.735, 23.571], [5.678, 5.818, 23.562], [-1.915, 4.192, 24.431], [2.268, 6.28, 24.486], [-3.312, 7.673, 24.448], [0.868, 9.759, 24.471], [3.647, 2.797, 24.483], [-0.529, 0.708, 24.46], [4.434, 7.314, 24.75], [0.267, 5.229, 24.742], [-5.308, 6.621, 24.741], [-1.133, 8.714, 24.718], [1.648, 1.745, 24.738], [5.819, 3.837, 24.731], [-1.382, 6.539, 25.53], [2.784, 8.626, 25.577], [-2.784, 10.007, 25.565], [-6.958, 7.919, 25.563], [4.168, 5.127, 25.592], [0.001, 3.049, 25.547]]}, "structure_relaxed_in_r2scan": {"lattice_angstrom": [[8.351, 4.176, 0.0], [-8.351, 8.351, 0.0], [-4.501, 3.435, 41.687]], "species": ["Co", "Co", "Co", "Co", "Co", "Co", "Si", "Si", "Si", "Si", "Si", "Si", "Co", "Co", "Co", "Co", "Co", "Co", "Co", "Co", "Co", "Co", "Co", "Co", "Si", "Si", "Si", "Si", "Si", "Si", "Co", "Co", "Co", "Co", "Co", "Ga", "Ga", "Ga", "Ga", "Ga", "Sb", "Ga", "Sb", "Sb", "Sb", "Sb", "Sb", "Ga", "Ga", "Ga", "Ga", "Ga", "Ga", "As", "As", "As", "As", "As", "As", "Ga", "Ga", "Ga", "Ga", "Ga", "Ga", "Sb", "Sb", "Sb", "Sb", "Sb", "Sb", "Ga", "Ga", "Ga", "Ga", "Ga", "Ga", "As", "As", "As", "As", "As", "As", "Ga", "Ga", "Ga", "Ga", "Ga", "Ga", "Sb", "Sb", "Sb", "Sb", "Sb", "Sb", "Ga", "Ga", "Ga", "Ga", "Ga", "Ga", "As", "As", "As", "As", "As", "As", "Ga", "Ga", "Ga", "Ga", "Ga", "Ga", "Sb", "Sb", "Sb", "Sb", "Sb", "Sb", "Ga", "Ga", "Ga", "Ga", "Ga", "Ga", "As", "As", "As", "Ga", "As", "As", "Ga", "Ga", "Ga", "Ga", "Ga", "Co", "Co", "Co", "Co", "Si", "Si", "Si", "Si", "Si", "Si", "Co", "Co", "Co", "Co", "Co", "Co", "Co", "Co", "Co", "Co", "Co", "Co", "Si", "Si", "Si", "Si", "Si", "Si", "Co", "Co", "Co", "Co", "Co", "Co", "Co", "Co", "Co", "Co", "Co", "Co", "Si", "Si", "Si", "Si", "Si", "Si", "Co", "Co", "Co", "Co", "Co", "Co", "Co", "Co", "Co", "Co", "Co", "Co", "Si", "Si", "Si", "Si", "Si", "Si", "Co", "Co", "Co", "Co", "Co", "Co", "Co", "Co", "Co", "Co", "Co", "Co", "Si", "Si", "Si", "Si", "Si", "Si", "Co", "Co", "Co", "Co", "Co", "Co", "Co", "Co", "Co", "Co", "Co", "Co", "Si", "Si", "Si", "Si", "Si", "Si", "Co", "Co", "Co", "Co", "Co", "Co", "Co", "Co", "Co", "Co", "Co", "Co", "Si", "Si", "Si", "Si", "Si", "Si", "Co", "Co", "Co", "Co", "Co", "Co", "Co", "Co", "Co", "Co", "Co", "Co", "Si", "Si", "Si", "Si", "Si", "Si", "Co", "Co", "Co", "Co", "Co", "Co"], "cartesian_positions_angstrom": [[1.022, 2.064, -15.746], [-5.941, 6.945, -15.731], [3.815, 7.63, -15.699], [5.218, 4.134, -15.685], [-0.381, 5.554, -15.689], [-1.766, 9.017, -15.654], [-5.679, 9.141, -14.921], [1.274, 4.281, -14.901], [-4.279, 5.657, -14.859], [5.479, 6.343, -14.812], [-1.509, 11.186, -14.768], [-0.103, 7.748, -14.8], [3.312, 5.282, -14.592], [1.91, 8.734, -14.552], [-2.271, 6.67, -14.524], [-0.87, 3.177, -14.497], [-3.688, 10.138, -14.515], [-7.836, 8.058, -14.513], [2.522, 2.841, -13.753], [-4.442, 7.688, -13.701], [-3.003, 4.205, -13.621], [1.173, 6.223, -13.632], [6.79, 4.854, -13.56], [-0.19, 9.773, -13.514], [0.554, 1.76, -13.514], [-6.454, 6.621, -13.52], [4.666, 3.795, -13.445], [3.28, 7.315, -13.448], [-0.932, 5.192, -13.418], [-2.379, 8.699, -13.385], [4.7, 5.917, -12.53], [-4.992, 5.307, -12.539], [-0.779, 7.35, -12.498], [0.56, 3.856, -12.384], [-2.236, 10.781, -12.41], [-4.897, 9.566, -12.312], [2.677, 4.729, -12.211], [1.336, 8.388, -12.133], [-2.892, 6.372, -12.092], [-1.656, 2.788, -12.034], [-0.118, 11.911, -11.792], [-1.083, 9.176, -10.996], [0.52, 5.945, -10.782], [0.327, 2.48, -10.222], [4.007, 6.209, -10.195], [-4.778, 6.174, -10.195], [-3.656, 10.409, -10.204], [0.05, 0.111, -8.917], [-0.077, 8.637, -8.734], [-4.105, 8.299, -8.703], [4.132, 8.363, -8.638], [4.202, 4.148, -8.614], [-0.027, 4.305, -8.471], [2.015, 8.359, -7.302], [-6.25, 8.381, -7.383], [6.337, 4.159, -7.337], [-2.149, 4.2, -7.224], [-2.077, 8.264, -7.256], [2.117, 4.204, -7.207], [2.081, 6.297, -5.883], [2.078, 10.479, -5.94], [-2.079, 10.421, -5.927], [6.279, 6.226, -5.914], [-2.09, 6.25, -5.85], [2.076, 2.07, -5.911], [4.176, 6.264, -4.326], [-4.176, 6.264, -4.326], [0.0, 10.439, -4.326], [0.0, 2.088, -4.326], [0.0, 6.264, -4.326], [4.176, 2.088, -4.326], [4.176, 8.351, -2.748], [-4.176, 8.351, -2.748], [0.0, 0.0, -2.748], [0.0, 4.176, -2.748], [0.0, 8.351, -2.748], [4.176, 4.176, -2.748], [2.088, 8.351, -1.374], [-6.264, 8.351, -1.374], [6.264, 4.176, -1.374], [-2.088, 4.176, -1.374], [-2.088, 8.351, -1.374], [2.088, 4.176, -1.374], [2.088, 6.264, 0.0], [2.088, 10.439, 0.0], [-2.088, 10.439, 0.0], [6.264, 6.264, 0.0], [-2.088, 6.264, 0.0], [2.088, 2.088, 0.0], [4.176, 6.264, 1.579], [-4.176, 6.264, 1.579], [0.0, 10.439, 1.579], [0.0, 2.088, 1.579], [0.0, 6.264, 1.579], [4.176, 2.088, 1.579], [4.176, 8.351, 3.158], [-4.176, 8.351, 3.158], [0.0, 0.0, 3.158], [0.0, 4.176, 3.158], [0.0, 8.351, 3.158], [4.176, 4.176, 3.158], [2.088, 8.351, 4.531], [-6.264, 8.351, 4.531], [6.264, 4.176, 4.531], [-2.088, 4.176, 4.531], [-2.088, 8.351, 4.531], [2.088, 4.176, 4.531], [2.08, 6.251, 5.855], [2.147, 10.467, 5.927], [-2.16, 10.454, 5.917], [6.359, 6.232, 5.917], [-2.254, 6.282, 5.863], [2.127, 2.063, 5.962], [-0.111, 6.235, 7.258], [-0.004, 10.642, 7.385], [4.202, 6.118, 7.386], [0.074, 1.984, 7.616], [-4.166, 10.304, 7.643], [-4.193, 6.409, 7.681], [0.184, 8.431, 8.606], [-4.018, 4.081, 8.837], [-0.064, 4.218, 8.928], [4.184, 4.122, 9.155], [-8.165, 8.235, 9.361], [-4.072, 8.42, 9.667], [2.102, 7.739, 9.855], [-2.079, 3.849, 10.302], [6.291, 4.149, 10.555], [1.168, 5.532, 10.599], [-1.387, 8.29, 10.476], [2.161, 2.139, 10.77], [-6.781, 7.818, 11.419], [-1.454, 6.097, 11.491], [4.097, 5.372, 11.582], [-2.63, 10.152, 11.61], [3.18, 8.834, 11.757], [-4.764, 8.988, 11.865], [6.251, 6.191, 11.87], [0.712, 7.635, 11.892], [2.171, 4.044, 12.036], [0.836, 9.74, 12.878], [-3.347, 7.607, 12.913], [-0.495, 0.82, 12.887], [3.713, 2.78, 12.942], [-1.983, 4.07, 12.918], [2.21, 6.304, 12.989], [5.802, 3.864, 12.967], [1.564, 1.713, 13.001], [-1.201, 8.673, 12.999], [-5.419, 6.606, 13.042], [0.171, 5.239, 13.065], [4.298, 7.256, 13.17], [-7.579, 7.606, 13.844], [-2.001, 6.14, 13.873], [-3.334, 9.658, 13.933], [-0.56, 2.762, 13.961], [2.186, 8.319, 13.994], [3.605, 4.814, 14.022], [1.421, 3.722, 14.241], [-5.54, 8.612, 14.231], [-1.355, 10.689, 14.246], [0.017, 7.196, 14.255], [5.626, 5.821, 14.267], [-4.149, 5.12, 14.292], [-3.89, 7.295, 15.11], [7.263, 4.521, 15.093], [3.08, 2.431, 15.118], [0.28, 9.422, 15.107], [-2.499, 3.837, 15.146], [1.677, 5.918, 15.166], [3.764, 6.97, 15.518], [-0.406, 4.895, 15.458], [-5.984, 6.282, 15.454], [-1.789, 8.348, 15.414], [0.994, 1.405, 15.443], [5.178, 3.481, 15.432], [-2.058, 6.174, 16.285], [2.122, 8.271, 16.335], [-3.433, 9.645, 16.294], [0.726, 11.747, 16.268], [3.528, 4.779, 16.344], [-0.662, 2.696, 16.292], [-4.073, 5.155, 16.617], [0.108, 7.245, 16.592], [-5.455, 8.625, 16.577], [-1.284, 10.716, 16.6], [1.508, 3.754, 16.587], [5.682, 5.841, 16.598], [-1.896, 4.202, 17.485], [2.27, 6.282, 17.514], [-3.294, 7.668, 17.471], [0.873, 9.772, 17.476], [3.67, 2.788, 17.475], [-0.511, 0.71, 17.462], [4.446, 7.345, 17.773], [0.261, 5.255, 17.748], [-5.311, 6.652, 17.759], [-1.137, 8.732, 17.748], [1.653, 1.766, 17.748], [5.827, 3.859, 17.756], [-1.396, 6.542, 18.604], [2.776, 8.635, 18.62], [-2.791, 10.013, 18.606], [-6.972, 7.93, 18.6], [4.174, 5.142, 18.62], [-0.002, 3.058, 18.598], [-3.484, 5.496, 18.984], [0.691, 7.586, 18.981], [-4.88, 8.97, 18.97], [-0.705, 11.062, 18.978], [2.085, 4.098, 18.978], [6.261, 6.19, 18.978], [-1.826, 4.204, 19.822], [2.341, 6.288, 19.848], [-3.219, 7.686, 19.816], [0.953, 9.774, 19.824], [3.738, 2.808, 19.826], [-0.435, 0.725, 19.815], [4.35, 7.315, 20.108], [0.185, 5.23, 20.103], [-5.393, 6.625, 20.107], [-1.21, 8.709, 20.104], [1.573, 1.751, 20.104], [5.748, 3.832, 20.109], [-1.972, 6.191, 20.982], [2.199, 8.278, 20.999], [-3.368, 9.665, 20.987], [-7.546, 7.582, 20.989], [3.594, 4.79, 21.0], [-0.581, 2.709, 20.981], [-4.143, 5.13, 21.262], [0.036, 7.211, 21.275], [-5.537, 8.609, 21.27], [-1.359, 10.689, 21.274], [1.426, 3.732, 21.277], [5.604, 5.821, 21.265], [-2.489, 3.836, 22.1], [1.694, 5.92, 22.134], [-3.881, 7.317, 22.104], [0.3, 9.403, 22.121], [3.082, 2.444, 22.124], [7.257, 4.532, 22.112], [3.778, 6.963, 22.494], [-0.393, 4.877, 22.482], [-5.965, 6.268, 22.493], [-1.789, 8.36, 22.482], [0.996, 1.396, 22.487], [5.168, 3.487, 22.492], [-2.06, 6.168, 23.318], [2.125, 8.248, 23.353], [-3.45, 9.65, 23.335], [0.732, 11.728, 23.341], [3.515, 4.771, 23.356], [-0.665, 2.678, 23.324], [-4.075, 5.131, 23.607], [0.119, 7.221, 23.615], [-5.46, 8.613, 23.618], [-1.282, 10.709, 23.618], [1.505, 3.749, 23.627], [5.668, 5.83, 23.615], [-1.904, 4.186, 24.459], [2.285, 6.271, 24.536], [-3.304, 7.664, 24.478], [0.881, 9.742, 24.513], [3.654, 2.782, 24.518], [-0.515, 0.699, 24.494], [4.432, 7.333, 24.809], [0.265, 5.244, 24.799], [-5.31, 6.635, 24.811], [-1.135, 8.726, 24.768], [1.644, 1.756, 24.796], [5.82, 3.852, 24.789], [-1.384, 6.549, 25.598], [2.777, 8.629, 25.677], [-2.791, 10.015, 25.64], [-6.959, 7.923, 25.648], [4.168, 5.128, 25.685], [0.006, 3.06, 25.618]]}}, {"contact_face": "(010)", "contact_strains_percent": [4.9, -1.7], "area_angstrom2": 104.6, "formula": "As23Co98Ga45Sb24Si48", "electron_barrier_eV": 0.17, "hole_barrier_eV": 0.24, "interface_energy_J_per_m2": 1.51, "rough_electron_barriers_at_the_semiconductors_upper_and_lower_faces_from_the_field_in_its_middle_eV": [0.25, 0.09], "k_mesh": [4, 2, 1], "largest_force_eV_per_angstrom": 0.105, "relaxation_settled": true, "thickest_mixed_layer_angstrom": 0.0, "contact_atoms": 146, "contact_atoms_over_3.6_angstrom_from_the_semiconductors": 106, "structure_from_the_learned_potential": {"lattice_angstrom": [[8.351, 0.0, 0.0], [0.0, 12.527, 0.0], [-1.26, 3.744, 37.147]], "species": ["Co", "Co", "Co", "Co", "Co", "Co", "Co", "Co", "Co", "Co", "Si", "Co", "Si", "Si", "Si", "Co", "Si", "Si", "Si", "Co", "Co", "Co", "Si", "Co", "Co", "Si", "Co", "Co", "Si", "Si", "Co", "Co", "Si", "Co", "Co", "Co", "Co", "Co", "Ga", "Ga", "Sb", "Sb", "Sb", "Sb", "Sb", "Ga", "Sb", "Ga", "Ga", "Ga", "Ga", "Ga", "Ga", "As", "As", "As", "As", "As", "As", "Ga", "Ga", "Ga", "Ga", "Ga", "Ga", "Sb", "Sb", "Sb", "Sb", "Sb", "Sb", "Ga", "Ga", "Ga", "Ga", "Ga", "Ga", "As", "As", "As", "As", "As", "As", "Ga", "Ga", "Ga", "Ga", "Ga", "Ga", "Sb", "Sb", "Sb", "Sb", "Sb", "Sb", "Ga", "Ga", "Ga", "Ga", "Ga", "Ga", "As", "As", "As", "As", "As", "As", "Ga", "Ga", "Ga", "Ga", "Ga", "Ga", "Sb", "Sb", "Sb", "Sb", "Sb", "Sb", "Ga", "Ga", "As", "Ga", "Ga", "Ga", "Ga", "As", "As", "As", "As", "Co", "Co", "Co", "Co", "Co", "Co", "Si", "Co", "Si", "Co", "Si", "Co", "Si", "Si", "Co", "Co", "Co", "Si", "Co", "Co", "Si", "Si", "Si", "Si", "Si", "Co", "Co", "Si", "Co", "Co", "Co", "Co", "Co", "Co", "Co", "Co", "Co", "Co", "Co", "Co", "Co", "Co", "Si", "Si", "Si", "Co", "Co", "Co", "Co", "Co", "Co", "Si", "Si", "Si", "Co", "Co", "Co", "Si", "Si", "Si", "Co", "Co", "Co", "Si", "Si", "Si", "Co", "Co", "Co", "Co", "Co", "Co", "Co", "Co", "Co", "Co", "Co", "Co", "Si", "Si", "Si", "Co", "Co", "Co", "Co", "Co", "Co", "Si", "Si", "Si", "Co", "Co", "Co", "Si", "Si", "Si", "Co", "Co", "Co", "Si", "Si", "Si", "Co", "Co", "Co", "Co", "Co", "Co"], "cartesian_positions_angstrom": [[4.119, 2.354, -14.658], [6.89, 10.715, -14.608], [7.446, 0.946, -14.601], [4.693, 5.062, -14.597], [1.888, 9.253, -14.578], [8.126, 4.513, -14.579], [1.336, 6.546, -14.57], [2.574, 0.303, -14.576], [5.363, 8.681, -14.56], [5.151, 12.474, -14.579], [3.626, 7.149, -14.549], [2.379, 4.117, -14.546], [6.381, 2.995, -14.546], [0.833, 11.304, -14.532], [6.665, 6.259, -14.536], [7.929, 8.324, -14.524], [3.88, 10.427, -14.51], [1.132, 2.071, -14.489], [6.854, 12.318, -12.799], [0.772, 0.283, -12.791], [8.103, 2.614, -12.786], [5.316, 6.738, -12.78], [1.093, 4.544, -12.778], [3.574, 8.611, -12.762], [5.504, 1.745, -12.758], [4.043, 3.956, -12.751], [7.999, 6.39, -12.725], [2.896, 5.973, -12.719], [3.837, 0.205, -12.74], [1.28, 8.17, -12.716], [2.532, 10.919, -12.722], [6.299, 4.39, -12.704], [6.557, 8.635, -12.68], [8.313, 10.214, -12.663], [5.24, 10.669, -12.64], [2.668, 2.158, -12.644], [8.096, 8.204, -11.004], [8.208, 4.353, -10.93], [1.063, 11.378, -10.873], [3.926, 7.194, -10.852], [6.37, 2.757, -10.721], [0.988, 1.918, -10.673], [6.516, 6.218, -10.599], [3.732, 10.332, -10.55], [1.372, 6.266, -10.482], [3.796, 1.878, -10.487], [6.859, 10.316, -10.448], [4.124, 0.058, -8.808], [-0.061, 8.362, -8.698], [0.179, 12.448, -8.732], [4.228, 3.87, -8.794], [0.078, 4.187, -8.616], [4.099, 8.24, -8.629], [6.297, 0.038, -7.448], [6.277, 4.182, -7.289], [6.216, 8.364, -7.27], [2.161, 12.523, -7.239], [2.161, 4.157, -7.292], [2.022, 8.379, -7.272], [6.261, 10.496, -5.948], [6.268, 2.077, -5.941], [6.252, 6.264, -5.9], [2.091, 10.445, -5.881], [2.094, 2.088, -5.887], [2.086, 6.262, -5.91], [0.0, 10.439, -4.326], [8.351, 2.088, -4.326], [0.0, 6.264, -4.326], [4.176, 10.439, -4.326], [4.176, 2.088, -4.326], [4.176, 6.264, -4.326], [0.0, 0.0, -2.748], [8.351, 4.176, -2.748], [8.351, 8.351, -2.748], [4.176, 12.527, -2.748], [4.176, 4.176, -2.748], [4.176, 8.351, -2.748], [6.264, 0.0, -1.374], [6.264, 4.176, -1.374], [6.264, 8.351, -1.374], [2.088, 12.527, -1.374], [2.088, 4.176, -1.374], [2.088, 8.351, -1.374], [6.264, 10.439, 0.0], [6.264, 2.088, 0.0], [6.264, 6.264, 0.0], [2.088, 10.439, 0.0], [2.088, 2.088, 0.0], [2.088, 6.264, 0.0], [0.0, 10.439, 1.579], [8.351, 2.088, 1.579], [0.0, 6.264, 1.579], [4.176, 10.439, 1.579], [4.176, 2.088, 1.579], [4.176, 6.264, 1.579], [0.0, 0.0, 3.158], [8.351, 4.176, 3.158], [8.351, 8.351, 3.158], [4.176, 12.527, 3.158], [4.176, 4.176, 3.158], [4.176, 8.351, 3.158], [6.264, 0.0, 4.531], [6.264, 4.176, 4.531], [6.264, 8.351, 4.531], [2.088, 12.527, 4.531], [2.088, 4.176, 4.531], [2.088, 8.351, 4.531], [6.244, 10.453, 5.919], [6.273, 2.055, 5.912], [6.363, 6.274, 5.894], [2.113, 10.396, 5.958], [1.966, 2.113, 5.836], [2.072, 6.305, 5.995], [4.077, 1.723, 7.263], [8.316, 10.314, 7.526], [4.304, 6.547, 7.467], [4.218, 10.252, 7.581], [8.312, 6.388, 7.673], [-0.01, 2.338, 7.628], [4.004, 4.103, 8.158], [3.546, 12.234, 9.161], [1.402, 0.931, 9.452], [8.079, 4.412, 9.467], [5.106, 8.472, 9.519], [8.141, 8.488, 9.553], [8.145, 11.596, 9.824], [2.503, 7.603, 9.876], [5.849, 0.499, 9.903], [2.47, 4.472, 10.05], [5.429, 3.559, 10.08], [6.669, 8.271, 11.475], [4.165, 12.265, 11.514], [0.837, 4.371, 11.595], [3.658, 8.673, 11.593], [5.697, 1.943, 11.656], [2.859, 6.114, 11.632], [2.723, 1.537, 11.654], [1.105, 8.062, 11.634], [8.062, 6.305, 11.655], [0.649, 0.566, 11.671], [2.408, 10.738, 11.667], [6.501, 4.62, 11.718], [5.392, 10.211, 11.677], [5.157, 6.567, 11.721], [3.74, 3.59, 11.748], [0.121, 10.286, 11.737], [6.709, 12.064, 11.758], [7.925, 2.54, 11.809], [1.364, 2.305, 13.423], [2.351, 12.357, 13.425], [8.084, 8.454, 13.445], [2.469, 4.416, 13.454], [5.365, 12.576, 13.491], [2.811, 7.603, 13.485], [0.058, 11.747, 13.496], [1.025, 6.147, 13.494], [4.063, 10.541, 13.49], [5.607, 3.406, 13.544], [6.819, 6.438, 13.531], [4.526, 5.454, 13.534], [6.649, 10.202, 13.527], [3.946, 1.81, 13.539], [5.097, 8.196, 13.54], [1.744, 9.65, 13.544], [7.336, 1.292, 13.569], [7.876, 4.032, 13.655], [0.673, 0.422, 15.31], [3.406, 8.803, 15.32], [6.169, 4.661, 15.349], [2.854, 6.109, 15.304], [5.676, 1.914, 15.356], [0.092, 10.267, 15.32], [2.576, 1.669, 15.3], [5.348, 10.012, 15.332], [8.134, 5.846, 15.337], [3.871, 3.702, 15.297], [6.68, 12.048, 15.328], [1.086, 7.902, 15.321], [1.317, 4.094, 15.334], [4.091, 12.429, 15.318], [6.868, 8.269, 15.33], [7.996, 2.505, 15.357], [2.372, 10.918, 15.32], [5.127, 6.739, 15.336], [3.861, 1.855, 17.134], [6.655, 10.209, 17.141], [1.083, 6.031, 17.141], [5.561, 3.406, 17.136], [0.035, 11.737, 17.134], [2.791, 7.575, 17.135], [2.314, 12.376, 17.144], [5.082, 8.209, 17.145], [7.863, 4.024, 17.137], [2.608, 4.279, 17.143], [5.386, 0.111, 17.138], [8.168, 8.465, 17.144], [1.29, 2.236, 17.141], [4.067, 10.593, 17.143], [6.844, 6.422, 17.148], [4.524, 5.508, 17.146], [7.343, 1.296, 17.155], [1.758, 9.68, 17.141], [0.643, 0.442, 18.956], [3.417, 8.81, 18.945], [6.204, 4.62, 18.947], [2.868, 6.092, 18.955], [5.661, 1.913, 18.949], [0.091, 10.27, 18.959], [2.577, 1.657, 18.958], [5.358, 10.018, 18.956], [8.135, 5.84, 18.954], [3.893, 3.701, 18.956], [6.68, 12.057, 18.957], [1.108, 7.883, 18.955], [1.3, 4.09, 18.956], [4.094, 12.438, 18.961], [6.876, 8.272, 18.962], [7.95, 2.545, 18.963], [2.377, 10.904, 18.965], [5.17, 6.723, 18.958], [3.864, 1.845, 20.773], [6.65, 10.218, 20.773], [1.066, 6.033, 20.774], [5.585, 3.392, 20.754], [0.018, 11.747, 20.771], [2.799, 7.579, 20.742], [2.305, 12.374, 20.785], [5.09, 8.202, 20.764], [7.862, 4.018, 20.786], [2.602, 4.296, 20.76], [5.397, 0.107, 20.776], [8.177, 8.472, 20.778], [1.295, 2.233, 20.78], [4.079, 10.592, 20.782], [6.868, 6.42, 20.783], [4.557, 5.493, 20.761], [7.333, 1.318, 20.778], [1.766, 9.671, 20.776]]}, "structure_relaxed_in_r2scan": {"lattice_angstrom": [[8.351, 0.0, 0.0], [0.0, 12.527, 0.0], [-1.208, 3.753, 37.302]], "species": ["Co", "Co", "Co", "Co", "Co", "Co", "Co", "Co", "Co", "Co", "Si", "Co", "Si", "Si", "Si", "Co", "Si", "Si", "Si", "Co", "Co", "Co", "Si", "Co", "Co", "Si", "Co", "Co", "Si", "Si", "Co", "Co", "Si", "Co", "Co", "Co", "Co", "Co", "Ga", "Ga", "Sb", "Sb", "Sb", "Sb", "Sb", "Ga", "Sb", "Ga", "Ga", "Ga", "Ga", "Ga", "Ga", "As", "As", "As", "As", "As", "As", "Ga", "Ga", "Ga", "Ga", "Ga", "Ga", "Sb", "Sb", "Sb", "Sb", "Sb", "Sb", "Ga", "Ga", "Ga", "Ga", "Ga", "Ga", "As", "As", "As", "As", "As", "As", "Ga", "Ga", "Ga", "Ga", "Ga", "Ga", "Sb", "Sb", "Sb", "Sb", "Sb", "Sb", "Ga", "Ga", "Ga", "Ga", "Ga", "Ga", "As", "As", "As", "As", "As", "As", "Ga", "Ga", "Ga", "Ga", "Ga", "Ga", "Sb", "Sb", "Sb", "Sb", "Sb", "Sb", "Ga", "Ga", "As", "Ga", "Ga", "Ga", "Ga", "As", "As", "As", "As", "Co", "Co", "Co", "Co", "Co", "Co", "Si", "Co", "Si", "Co", "Si", "Co", "Si", "Si", "Co", "Co", "Co", "Si", "Co", "Co", "Si", "Si", "Si", "Si", "Si", "Co", "Co", "Si", "Co", "Co", "Co", "Co", "Co", "Co", "Co", "Co", "Co", "Co", "Co", "Co", "Co", "Co", "Si", "Si", "Si", "Co", "Co", "Co", "Co", "Co", "Co", "Si", "Si", "Si", "Co", "Co", "Co", "Si", "Si", "Si", "Co", "Co", "Co", "Si", "Si", "Si", "Co", "Co", "Co", "Co", "Co", "Co", "Co", "Co", "Co", "Co", "Co", "Co", "Si", "Si", "Si", "Co", "Co", "Co", "Co", "Co", "Co", "Si", "Si", "Si", "Co", "Co", "Co", "Si", "Si", "Si", "Co", "Co", "Co", "Si", "Si", "Si", "Co", "Co", "Co", "Co", "Co", "Co"], "cartesian_positions_angstrom": [[4.036, 2.334, -14.703], [6.813, 10.695, -14.658], [7.389, 0.948, -14.655], [4.645, 5.058, -14.628], [1.828, 9.26, -14.576], [8.107, 4.442, -14.561], [1.272, 6.526, -14.642], [2.514, 0.291, -14.611], [5.312, 8.677, -14.572], [5.119, 12.493, -14.62], [3.585, 7.134, -14.594], [2.355, 4.126, -14.605], [6.315, 2.974, -14.582], [0.776, 11.298, -14.568], [6.677, 6.215, -14.545], [7.902, 8.312, -14.55], [3.866, 10.452, -14.558], [1.093, 2.068, -14.563], [6.851, 12.33, -12.856], [0.774, 0.278, -12.801], [8.027, 2.49, -12.782], [5.238, 6.683, -12.809], [1.108, 4.374, -12.748], [3.592, 8.642, -12.761], [5.401, 1.756, -12.733], [3.998, 3.963, -12.804], [8.096, 6.295, -12.7], [2.763, 6.015, -12.743], [3.747, 0.192, -12.781], [1.243, 8.18, -12.717], [2.473, 10.837, -12.732], [6.302, 4.352, -12.701], [6.486, 8.613, -12.689], [8.202, 10.238, -12.676], [5.225, 10.714, -12.616], [2.584, 2.206, -12.684], [8.037, 8.164, -11.036], [8.145, 4.278, -10.924], [1.008, 11.342, -10.847], [3.907, 7.103, -10.844], [6.481, 2.484, -10.633], [1.046, 1.932, -10.616], [6.5, 6.142, -10.618], [3.698, 10.426, -10.486], [1.337, 6.212, -10.479], [3.806, 2.012, -10.55], [6.82, 10.3, -10.443], [4.129, 0.148, -8.842], [-0.082, 8.334, -8.724], [0.213, 12.418, -8.698], [4.231, 4.016, -8.86], [0.046, 4.17, -8.611], [4.079, 8.24, -8.667], [6.31, 0.022, -7.449], [6.256, 4.167, -7.269], [6.2, 8.348, -7.276], [2.193, 12.554, -7.217], [2.165, 4.179, -7.303], [2.008, 8.387, -7.284], [6.258, 10.486, -5.947], [6.267, 2.049, -5.935], [6.253, 6.258, -5.897], [2.093, 10.457, -5.883], [2.098, 2.116, -5.885], [2.086, 6.273, -5.912], [0.0, 10.439, -4.326], [8.351, 2.088, -4.326], [0.0, 6.264, -4.326], [4.176, 10.439, -4.326], [4.176, 2.088, -4.326], [4.176, 6.264, -4.326], [0.0, 0.0, -2.748], [8.351, 4.176, -2.748], [8.351, 8.351, -2.748], [4.176, 12.527, -2.748], [4.176, 4.176, -2.748], [4.176, 8.351, -2.748], [6.264, 0.0, -1.374], [6.264, 4.176, -1.374], [6.264, 8.351, -1.374], [2.088, 12.527, -1.374], [2.088, 4.176, -1.374], [2.088, 8.351, -1.374], [6.264, 10.439, 0.0], [6.264, 2.088, 0.0], [6.264, 6.264, 0.0], [2.088, 10.439, 0.0], [2.088, 2.088, 0.0], [2.088, 6.264, 0.0], [0.0, 10.439, 1.579], [8.351, 2.088, 1.579], [0.0, 6.264, 1.579], [4.176, 10.439, 1.579], [4.176, 2.088, 1.579], [4.176, 6.264, 1.579], [0.0, 0.0, 3.158], [8.351, 4.176, 3.158], [8.351, 8.351, 3.158], [4.176, 12.527, 3.158], [4.176, 4.176, 3.158], [4.176, 8.351, 3.158], [6.264, 0.0, 4.531], [6.264, 4.176, 4.531], [6.264, 8.351, 4.531], [2.088, 12.527, 4.531], [2.088, 4.176, 4.531], [2.088, 8.351, 4.531], [6.254, 10.466, 5.93], [6.291, 2.048, 5.916], [6.364, 6.268, 5.881], [2.08, 10.39, 5.971], [1.96, 2.109, 5.831], [2.073, 6.31, 6.015], [4.08, 1.747, 7.245], [8.308, 10.339, 7.571], [4.324, 6.544, 7.473], [4.21, 10.25, 7.554], [8.297, 6.35, 7.666], [0.01, 2.324, 7.628], [3.945, 4.11, 8.179], [3.56, 12.255, 9.106], [1.5, 1.032, 9.491], [8.028, 4.373, 9.453], [5.078, 8.452, 9.482], [8.061, 8.392, 9.482], [8.221, 11.674, 9.813], [2.49, 7.594, 9.84], [5.869, 0.498, 9.895], [2.449, 4.523, 10.067], [5.499, 3.559, 10.015], [6.602, 8.294, 11.436], [4.176, 12.308, 11.49], [0.779, 4.417, 11.578], [3.701, 8.638, 11.584], [5.7, 1.971, 11.663], [2.829, 6.155, 11.656], [2.74, 1.575, 11.618], [1.068, 8.123, 11.594], [7.994, 6.341, 11.645], [0.63, 0.546, 11.683], [2.516, 10.679, 11.604], [6.407, 4.628, 11.765], [5.36, 10.24, 11.654], [5.123, 6.565, 11.714], [3.788, 3.678, 11.771], [0.153, 10.284, 11.734], [6.743, 12.059, 11.765], [7.933, 2.545, 11.802], [1.381, 2.288, 13.425], [2.384, 12.361, 13.412], [8.067, 8.414, 13.462], [2.413, 4.464, 13.451], [5.381, 12.539, 13.495], [2.815, 7.598, 13.491], [0.069, 11.755, 13.521], [0.984, 6.196, 13.465], [4.051, 10.533, 13.516], [5.606, 3.405, 13.565], [6.769, 6.435, 13.559], [4.516, 5.423, 13.528], [6.67, 10.187, 13.491], [3.988, 1.761, 13.494], [5.12, 8.213, 13.558], [1.785, 9.649, 13.502], [7.354, 1.295, 13.564], [7.895, 4.036, 13.672], [0.714, 0.397, 15.329], [3.42, 8.782, 15.348], [6.156, 4.652, 15.379], [2.828, 6.12, 15.337], [5.668, 1.926, 15.39], [0.078, 10.272, 15.344], [2.625, 1.655, 15.322], [5.38, 10.03, 15.356], [8.129, 5.882, 15.365], [3.849, 3.708, 15.318], [6.701, 12.069, 15.357], [1.107, 7.936, 15.348], [1.292, 4.139, 15.359], [4.105, 12.419, 15.339], [6.866, 8.282, 15.365], [8.038, 2.468, 15.382], [2.376, 10.889, 15.342], [5.125, 6.726, 15.366], [3.888, 1.832, 17.179], [6.67, 10.206, 17.193], [1.078, 6.034, 17.19], [5.536, 3.439, 17.186], [0.039, 11.748, 17.185], [2.783, 7.596, 17.187], [2.348, 12.375, 17.199], [5.108, 8.217, 17.198], [7.876, 4.019, 17.182], [2.587, 4.284, 17.185], [5.389, 0.093, 17.19], [8.169, 8.458, 17.192], [1.309, 2.226, 17.18], [4.077, 10.575, 17.185], [6.84, 6.414, 17.198], [4.519, 5.533, 17.191], [7.37, 1.298, 17.194], [1.769, 9.7, 17.192], [0.65, 0.422, 19.027], [3.423, 8.79, 19.021], [6.187, 4.623, 19.018], [2.849, 6.092, 19.02], [5.655, 1.92, 19.01], [0.086, 10.273, 19.035], [2.597, 1.654, 19.023], [5.37, 10.035, 19.03], [8.145, 5.834, 19.02], [3.888, 3.709, 19.015], [6.693, 12.072, 19.031], [1.109, 7.897, 19.027], [1.297, 4.093, 19.018], [4.107, 12.44, 19.036], [6.875, 8.289, 19.026], [7.972, 2.515, 19.024], [2.407, 10.884, 19.038], [5.177, 6.719, 19.027], [3.882, 1.829, 20.854], [6.668, 10.196, 20.87], [1.088, 6.01, 20.848], [5.56, 3.429, 20.837], [-0.0, 11.793, 20.865], [2.793, 7.601, 20.833], [2.324, 12.362, 20.884], [5.122, 8.196, 20.866], [7.881, 4.005, 20.864], [2.595, 4.261, 20.846], [5.398, 0.079, 20.873], [8.16, 8.447, 20.872], [1.3, 2.203, 20.87], [4.096, 10.57, 20.892], [6.871, 6.397, 20.861], [4.539, 5.527, 20.853], [7.327, 1.347, 20.873], [1.772, 9.686, 20.871]]}}], "notes_on_the_results": {"notes": ["the relaxation of cell 2 stopped before it had settled, so those values aren't a fully relaxed interface's", "at electron barriers under 0.19 eV the Fermi level is inside r²SCAN's own conduction band, whose electrons may hold the barrier up", "the search could add or remove atoms at the chemical potentials given, as if from a reservoir, and the interface energy includes what that gained; had the two crystals been their only source, with pure elements left over or the alloy's proportions shifted, the same cells would give 1.60 J/m², or less if those elements reacted in turn", "along (001) this ordered alloy is a stack of pure planes, and the search tried only three of each face's four endings, so which parent compound's layer meets the contact, and a surplus of up to a plane, may come from that limit or from only a slight preference"]}, "run_times": ["structure search with the learned potential PET-MAD, 4 runs (238 to 283 atoms): 1,113 to 1,922 s each on 16 vCPUs (AMD EPYC, Intel Xeon).", "r²SCAN relaxation in our DFT code, 2 runs (278 to 283 atoms): 4,661 to 7,069 s each on 60 vCPUs (AMD EPYC).", "r²SCAN single point in our DFT code (283 atoms): 16,676 s on 60 vCPUs (AMD EPYC).", "r²SCAN single point in our DFT code, 2 runs (238 to 278 atoms): 645 to 932 s each on 60 vCPUs (AMD EPYC, Intel Xeon).", "r²SCAN relaxation in our DFT code (238 atoms): 1,224 s on 60 vCPUs (Intel Xeon)."]}